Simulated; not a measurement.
{"formula": "Na3Ce2ScSe6", "space_group": "C2/m", "property": "magnetic ordering temperature, exchange couplings and magnons", "method": {"name": "r²SCAN+rVV10 fit to collinear orders' energies, with a classical Monte Carlo", "program": "The DFT code and UppASD 6.0.2", "known_error": "Our tests had too few crystals with such spins to give its error."}, "notes": ["These values belong to the calculated collinear order, which may well not be the real one, and another order would have others.", "The couplings are from the energies of collinear orders, with the relaxed crystal held. 16 runs were made, in cells of up to 24 atoms. The k-meshes have 30 to 64 points.", "The Curie–Weiss temperature is much rougher than an ordering temperature, and can have the wrong sign where couplings compete.", "With the same couplings, quantum spins S would have mean-field and Curie–Weiss temperatures (S + 1)/S times as large as these classical ones.", "The remaining notes are on the crystal's structure and ground state.", "r²SCAN leaves the 4f electron of trivalent Ce at the Fermi level, which can make an insulator a metal. A partly filled 4f shell has several states in r²SCAN, and a calculation can end in one that is up to 0.1 eV per atom above the lowest.", "Beside the open 4f shell of trivalent Ce, Eu or Yb, the gap in r²SCAN+rVV10 usually opens at the 4f levels, and was 4 to 8 times too narrow in our tests on five oxides.", "r²SCAN+rVV10 can choose the wrong magnetic order, or give one to a crystal that really has none."], "caution": "Some of these results are doubtful; see the notes after them.", "structure": {"cell": {"a": 7.232, "b": 12.534, "c": 7.259, "beta": 109.51}, "sites": [["Na", "2a", 0, 0, 0], ["Na", "4g", 0, 0.3312, 0], ["Ce", "4h", 0, 0.1664, 0.5], ["Sc", "2d", 0, 0.5, 0.5], ["Se", "4i", 0.2658, 0, 0.7317], ["Se", "8j", 0.2345, 0.3435, 0.734]], "relaxed_in": "r²SCAN+rVV10", "starting_structure": "a calculated one from the Alexandria database"}, "values": {"neel_temperature_K": null}, "ground_state": {"method": "r²SCAN+rVV10", "program": "dft", "energy_above_hull_meV_per_atom": 20, "magnetic_order": "antiferromagnetic", "kind_of_order_is_decided_in_this_method": false}, "notes_on_the_results": {"notes": ["Those differ slightly, which adds to the error of any difference between the runs, and can by itself fail a check.", "Because of the f moments of Ce, none of the figures below is given as a value.", "They are fitted to E = −Σ J e·e over pairs of unit vectors, so a positive J favours parallel spins. There are 7 couplings, out to 8.3 Å, which take in those of longer bonds. Of the couplings, 2 are too small to tell from none, and taken as none. The fit has no separate term for 2 bonds within that reach, the shortest at 8.36 Å, so their couplings are either missing or taken in by others. The fit misses the energies by 0.02 meV per spin, where those energies span 0.48 meV per spin. The spins are Ce 1.0 μB, by the orders' net moments. Spin–orbit coupling is left out, and the functional describes the f moments of Ce badly, so what follows may be far from the truth.", "The chief couplings in meV, each with the first atom's number of such neighbours and how their spins lie: Ce–Ce −0.10 (1 at 4.18 Å, opposed), −0.08 (2 at 4.18 Å, opposed), +0.06 (6 at 7.23 Å, parallel), −0.07 (2 at 8.35 Å, opposed).", "All of one atom's couplings add up to: Ce +0.72 meV. In such a sum each counts as positive where it favours this order. In the model, parallel spins lie 0.38 meV per spin above this order, with the structure held.", "In the model this order is stable against every small turn, so no spiral, canting or other order lies lower.", "In a classical Monte Carlo (UppASD) it orders at 1.7 K, against 2.8 K in mean field. In one direction its order has next to no stiffness, since its layers or chains are hardly coupled or since couplings cancel, and a lone layer or chain of such spins never quite orders. So the Monte Carlo's figure is only an estimate: the temperature at which the order spreads across the finite sample that was simulated, or across one of its layers. Whether and where the real crystal orders would depend on its anisotropy and on quantum fluctuations, which are left out. The Curie–Weiss temperature is −0.18 K for these classical spins.", "Magnons, by UppASD's linear spin-wave theory without anisotropy: their band is 1.8 meV wide, and long waves travel at 0.80 km/s in the fastest direction. The long waves' speed in the slowest direction couldn't be settled.", "The remaining notes are on the crystal's structure and ground state.", "The magnetic order is undecided, since the lowest states are too close to rank with confidence.", "The gap depends on the order: in r²SCAN+rVV10 and on the same k-points, another state, with a net moment of 2.0 μB per formula unit, has a gap that is 0.10 eV narrower."]}, "run_times": {"this_property": ["r²SCAN+rVV10 single point, 11 runs (spin-polarised): from 62 s (12 atoms, 4×4×4 k-mesh) to 2.5 min (24 atoms, 32 k-points) on 16 vCPUs (Intel Xeon), summing to 18 min.", "r²SCAN+rVV10 single point, 5 runs (24 atoms, 32 k-points, spin-polarised): 43 to 76 s each on 16 vCPUs (Intel Xeon), summing to 5.0 min.", "UppASD, classical Heisenberg Monte Carlo temperature scan with the model's ground state and spin waves (2 spins and 11 couplings per cell, supercells of some thousands of spins): 28 s on 16 vCPUs (AMD EPYC).", "Together these used 6.2 vCPU-hours."]}}